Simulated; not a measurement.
{"formula": "CuGaI4", "space_group": "I-4", "property": "spin–orbit splittings at the band edges", "method": {"name": "r²SCAN with spin–orbit coupling", "program": "dft", "known_error": "In our tests on 11 semiconductors with no atom heavier than tellurium, r²SCAN's split-off energies were typically 5% under the measured ones (in Carrier and Wei, arXiv:cond-mat/0403409), while its gaps are usually too narrow, and its spin splittings have had only one test against measurement (Sakano et al., arXiv:1205.3005)."}, "notes": ["The bands, and so the gap, were made self-consistent with spin–orbit coupling, with no atom moved.", "Coordinates of k are in the reciprocal axes of the conventional cell.", "The remaining notes are on the crystal's structure and ground state.", "r²SCAN+rVV10 puts Cu's and Ag's filled d levels too high, so such a compound's gap is typically 1 to 2 eV too narrow, and can close.", "With spin–orbit coupling a gap in r²SCAN+rVV10 is usually too narrow, so it needn't be nearer the real one than the gap without."], "values": {"r²SCAN_gap_without_the_coupling_eV": 1.91, "r²SCAN_gap_with_the_coupling_eV": 1.75, "valence_top_at": "Γ", "conduction_bottom_at": "near k = (0.02, 0, 0.98)", "valence_split_off_energy_eV": 0.44, "valence_spin_splitting_meV": 0, "valence_spin_splitting_coefficient_α_eV_Å": 0.08, "conduction_spin_splitting_meV": 7, "conduction_spin_splitting_coefficient_α_eV_Å": 0.17}, "structure": {"cell": {"a": 6.07, "c": 11.472}, "sites": [["Cu", "2a", 0, 0, 0], ["Ga", "2c", 0, 0.5, 0.25], ["I", "8g", 0.2439, 0.2492, 0.3772]], "relaxed_in": "r²SCAN+rVV10", "starting_structure": "a measured one from the Crystallography Open Database"}, "ground_state": {"method": "r²SCAN+rVV10", "program": "dft", "energy_above_hull_meV_per_atom": 0, "magnetic_order": "none"}, "notes_on_the_results": {"notes": ["Without the coupling, the valence edge at Γ has three levels within 14 meV. With it, the second pair of levels there lies 27 meV lower than the first, and the third 452 meV lower. That fits one threefold level which the crystal field has split, with a split-off energy of 438 meV, though the levels' orbitals weren't examined.", "Without the coupling, the conduction edge isn't a threefold level that lies clear of the other bands, so it gets no split-off energy.", "Spins at the valence edge: the band's two branches lie within 1 meV of each other. Near Γ they part by 2αk, with a linear coefficient α of 0.08 eV Å across [0 0 1] and next to nothing along it. The spins turn the opposite way to k as k goes round the point, in Dresselhaus's pattern. Their component along any one axis makes up at most 50% of their squared length, with each direction of k weighted by its splitting squared. Rashba's pattern makes up 0% of the spins' squared length, with the same weights.", "Spins at the conduction edge: the band's two branches lie 7.2 meV apart. The edge lies 0.024 Å⁻¹ from the zone-boundary point k = (0, 0, 1), where time reversal makes them meet, and under 1 meV lower than the band there. Near that point they part by 2αk, with a linear coefficient α of 0.17 eV Å across [0 0 1] and next to nothing along it. The spins turn the opposite way to k as k goes round the point, in Dresselhaus's pattern. Their component along any one axis makes up at most 50% of their squared length, with each direction of k weighted by its splitting squared. Rashba's pattern makes up 0% of the spins' squared length, with the same weights."]}, "run_times": {"this_property": ["r²SCAN single point, 2 runs (6 atoms): 9 s (4×4×4 k-mesh) and 11 s (200 k-points) on 4 vCPUs (AMD EPYC).", "r²SCAN single point with band energies, 2 runs (6 atoms, 4×4×4 k-mesh): 9 s (bands at 12 k-points) and 17 s (bands at 62 k-points) on 4 vCPUs (AMD EPYC).", "r²SCAN+SOC single point with band energies (6 atoms, 4×4×4 k-mesh, with a search for the band edges over many further k-points): 16 s on 16 vCPUs (AMD EPYC).", "Together these used 7.3 vCPU-minutes."]}}